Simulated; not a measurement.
{"formula": "CoAl", "space_group": "Pm-3m", "property": "the elastic constants, and the bulk, shear and Young's moduli", "method": {"name": "small strains, starting from the crystal as relaxed in optB86b-vdW", "program": "VASP 6.6.1", "run_in": "optB86b-vdW", "as_run": ["VASP strained the relaxed crystal, in optB86b-vdW."], "in_general": "The cell is strained slightly along each independent direction, its atoms are relaxed, and the elastic constants are read from the stresses, in the ground state's own method and magnetic order. The moduli are Hill's means for a dense polycrystal at 0 K. They say how a perfect crystal gives at first, and nothing of when it yields or breaks. Our DFT code, VASP or ABINIT gives the forces and stresses, and our own scripts fit the constants to them. Outside our DFT code they also relax the atoms, and they correct VASP's stress for its cutoff."}, "notes": ["VASP strained the relaxed crystal, in optB86b-vdW."], "structure": {"cell": {"a": 2.836}, "sites": [["Co", "1a", 0, 0, 0], ["Al", "1b", 0.5, 0.5, 0.5]], "relaxed_in": "optB86b-vdW", "starting_structure": "a calculated one from the Open Quantum Materials Database"}, "values": {"bulk_modulus_in_GPa": 187, "shear_modulus_in_GPa": 123, "Young's_modulus_in_GPa": 302}, "notes_on_the_results": {"notes": ["Elastic constants in GPa (atoms relaxed under strains of about 2%): C₁₁ = 314, C₁₂ = 124, C₄₄ = 145.", "A polycrystal, by Hill's mean: bulk modulus 187 GPa, shear modulus 123 GPa, Young's modulus 302 GPa, Poisson's ratio 0.23."]}, "run_times": {"this_calculation": ["The learned potential PET-OMat, finite-difference Hessian to precondition DFT's relaxation, 2 runs (2 atoms): 1 s each on 4 vCPUs (AMD EPYC).", "VASP, optB86b-vdW relaxation in a fixed cell for the elastic constants, 2 runs (2 atoms, 29×29×29 k-mesh, 1 step): 2.0 min each on 16 vCPUs (AMD EPYC).", "Together these used 65 vCPU-minutes."]}}